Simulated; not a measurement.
{"material": "amorphous SiO₂/largely crystalline HfO₂ with an oxide layer of 75% Mo and 25% In", "family": "dipole layers between amorphous silica and largely crystalline hafnia", "design": {"dopant": "Mo", "codopant": "In", "share": 25}, "added_cations_1e14_per_cm2": {"In": 1.81, "Mo": 5.44}, "method": "Learned potentials made this structure. NEP89 quenched the two films, and PET-MAD relaxed them, and then, with every mass set to 25 u, melted the middle of the stack at 5000 K, held it at 3200 K for 4.5 ps, cooled it to 1400 K in 9 ps and then to 100 K, and relaxed it. r²SCAN at 500 eV (PAW, Γ point, dipole correction) then relaxed it for up to 12 steps, towards 0.12 eV/Å. Atoms tagged 0 stayed where the potentials put them, and those tagged 2 moved as one body. The undoped stacks' and crystalline oxides' values were calculated beforehand in the DFT code, with the same PAW files. A threshold shift is the vacuum step of a blank, which is the same stack with a layer of HfO₂, less this stack's.", "check_against_measurements": "This method missed its check: for six elements, differences between mean shifts were 0.32 V off, where 0.25 was allowed and predicting no change gives 0.44. That supports a large change's direction, and not its size. The other quantities are unchecked. No measured shift was compared for In. No measured shift was compared for Mo.", "limits": "There is no silicon channel, gate metal or fixed charge, and the layer was put at the interface by hand. The potentials have no explicit long-range electrostatics. PET-MAD's energies favour large dipoles more than r²SCAN's do, so it probably exaggerates differences between layers. The slab's free faces can set its gap. The melt's height is fixed by an assumed volume for each oxide, which the added thickness mostly repeats.", "note": "This is one small glass. Its step scatters from glass to glass by 0.6 to 1.2 V, depending on the layer, so only the mean of many is a prediction. A state's shares are as the DFT code divides it among the atoms, and another division would give other shares.", "zero_of_the_shifts": "The blank only adds HfO₂ to HfO₂, which should shift nothing, yet its vacuum step lies 0.26 ± 0.05 V from that of the stack with no layer, for an unknown cause. So the zero of these shifts is unsure by about that much, and those from the blank were mostly more negative than the measured ones.", "threshold_shift_of_all_cells_V": {"mean": -0.289, "standard_error": 0.073, "cells": 125, "mean_from_the_stack_with_no_layer": -0.028}, "r2SCAN": {"vacuum_step_hafnia_less_silica_eV": -1.492, "slab_gap_eV": 2.655, "highest_filled_state_shares": {"O": 0.96, "Si": 0.03, "Hf": 0.0, "Mo": 0.01, "In": 0.0}, "lowest_empty_state_shares": {"O": 0.39, "Si": 0.0, "Hf": 0.01, "Mo": 0.57, "In": 0.03}, "threshold_shift_V": -0.363, "largest_force_left_eV_per_angstrom": 0.154, "dopants": {"In": {"effective_coordination_number": 4.95, "oxygen_bond_angstrom": 2.132, "share_of_its_oxygens_on_Si": 0.0, "share_of_its_oxygens_on_Hf": 0.6}, "Mo": {"effective_coordination_number": 3.97, "oxygen_bond_angstrom": 1.796, "share_of_its_oxygens_on_Si": 0.23, "share_of_its_oxygens_on_Hf": 0.35}}, "Si_O_Si_bridges": 45, "oxygens_on_one_Si": 6, "O_O_bonds": 0}, "structure_from_the_learned_potentials": {"cell_angstrom": [10.5, 10.5, 30.0], "elements": "O O O O O O O O O O Si O O Si O Si O Si Si Si O O Si O Si Si O O O O O O O O O Si Si Si Si O O O O Si Si Si Si O O O O O O Si O Si Si Si O Si Si O O O Si O O O O O O O Hf O O Hf O O O Hf Hf O Hf O Hf Hf Hf Hf O Hf O O Hf O O O Hf Hf Hf O O O O O O O O O O O O Hf Hf O Hf Hf O O O Hf O O Hf O O O O O Hf O O O O O O Hf O O Hf O O O O Hf O Mo O O O O O Mo Mo O Mo Mo In O O O O O O O O O In O O Mo O O O", "tags": "00000010100110011001011100111000000101111111001101010010101110101011111111121122221111221121212211222221111222121122121111112121212212212211222211111111111111111111111111111", "positions_angstrom": [[5.554, 1.892, 6.024], [6.562, 4.452, 5.516], [10.26, 9.547, 7.462], [0.335, 1.472, 8.581], [4.855, 10.169, 7.389], [3.696, 0.195, 5.048], [7.744, 7.941, 11.568], [0.95, 10.071, 5.135], [0.379, 7.658, 13.934], [6.982, 8.707, 7.49], [5.445, 3.518, 6.319], [3.05, 7.281, 13.301], [4.377, 3.619, 10.868], [2.313, 3.588, 5.952], [0.058, 5.784, 7.727], [3.343, 7.092, 9.068], [1.841, 7.66, 8.633], [0.138, 5.9, 6.113], [1.889, 1.726, 8.184], [4.166, 7.25, 12.113], [4.656, 7.613, 8.294], [3.474, 7.343, 10.657], [1.6, 6.627, 13.728], [8.084, 3.931, 9.49], [2.177, 0.62, 5.508], [10.296, 10.442, 8.79], [3.397, 0.532, 14.401], [1.845, 9.91, 12.374], [8.395, 2.045, 11.242], [8.821, 9.131, 5.431], [3.919, 3.954, 5.861], [5.776, 3.847, 7.909], [0.394, 7.495, 5.763], [2.238, 0.575, 7.117], [6.264, 9.827, 5.248], [6.5, 8.956, 11.299], [7.304, 8.705, 5.876], [3.042, 2.697, 10.817], [1.228, 6.125, 8.788], [4.675, 5.898, 16.036], [8.833, 0.041, 9.526], [6.011, 5.473, 9.847], [2.811, 5.544, 8.758], [0.646, 4.708, 11.396], [7.601, 5.665, 5.959], [6.919, 4.729, 8.713], [8.524, 0.483, 11.083], [5.218, 8.491, 12.196], [7.612, 5.646, 7.581], [1.654, 3.512, 10.994], [9.173, 5.46, 5.512], [9.821, 0.014, 11.946], [2.057, 3.175, 7.5], [10.387, 9.056, 5.919], [0.858, 9.866, 9.886], [5.102, 0.3, 5.905], [5.526, 4.719, 11.225], [5.566, 8.991, 8.255], [9.634, 4.219, 11.675], [2.432, 0.723, 13.127], [8.261, 3.614, 11.084], [7.103, 7.134, 5.422], [4.94, 5.83, 12.233], [1.957, 2.213, 5.086], [0.555, 9.564, 11.439], [1.336, 4.87, 5.602], [5.929, 9.237, 9.797], [10.461, 8.059, 11.53], [1.102, 1.467, 13.827], [0.544, 5.734, 10.168], [2.89, 1.795, 9.467], [4.393, 0.431, 16.664], [2.769, 9.895, 17.161], [2.89, 4.196, 19.383], [6.559, 6.851, 19.232], [1.306, 7.185, 23.419], [8.324, 1.23, 21.269], [4.722, 1.774, 21.201], [8.306, 5.819, 24.895], [10.056, 4.52, 24.524], [4.808, 1.936, 23.422], [4.808, 5.816, 24.891], [1.285, 2.888, 19.208], [0.043, 1.29, 19.058], [10.033, 10.441, 17.625], [8.212, 8.077, 18.998], [6.554, 9.768, 24.521], [6.559, 4.523, 24.522], [7.759, 3.493, 17.031], [3.01, 0.267, 20.783], [6.554, 8.296, 23.129], [1.334, 6.631, 21.226], [1.305, 1.934, 23.424], [1.348, 9.577, 20.824], [1.305, 8.625, 24.944], [8.304, 0.566, 24.899], [4.94, 8.287, 19.682], [10.203, 0.399, 20.856], [10.054, 9.77, 24.522], [3.057, 3.045, 23.138], [10.056, 3.046, 23.136], [8.303, 8.625, 24.941], [4.809, 3.376, 24.949], [0.691, 3.422, 17.29], [4.999, 2.818, 17.276], [5.043, 4.479, 20.556], [8.2, 4.499, 20.626], [4.802, 0.566, 24.894], [10.056, 8.295, 23.132], [3.056, 8.297, 23.132], [6.305, 1.896, 19.226], [8.305, 7.184, 23.417], [4.529, 2.913, 19.366], [2.598, 2.811, 15.562], [4.805, 7.184, 23.418], [3.057, 4.52, 24.524], [1.351, 1.665, 21.274], [1.307, 5.815, 24.892], [6.778, 9.429, 19.666], [6.677, 5.658, 20.851], [3.025, 8.331, 15.915], [1.373, 0.802, 16.77], [9.83, 5.624, 20.848], [0.96, 9.015, 17.765], [8.307, 3.377, 24.949], [8.236, 7.08, 21.319], [10.053, 5.767, 22.937], [8.227, 0.974, 17.97], [8.306, 1.933, 23.424], [0.436, 4.092, 20.406], [1.305, 3.374, 24.952], [3.048, 0.518, 22.938], [2.969, 1.631, 19.199], [3.056, 5.769, 22.938], [10.052, 0.518, 22.939], [3.207, 5.676, 20.755], [4.805, 8.624, 24.945], [6.553, 0.518, 22.938], [6.462, 0.551, 20.799], [4.853, 6.945, 21.317], [1.303, 0.565, 24.896], [6.558, 5.768, 22.934], [6.559, 3.047, 23.135], [3.054, 9.771, 24.522], [1.759, 5.837, 15.162], [0.641, 5.246, 16.522], [3.151, 1.676, 12.064], [4.763, 9.727, 21.127], [1.366, 6.026, 17.866], [5.133, 2.682, 14.411], [9.488, 9.539, 19.561], [4.171, 1.972, 15.592], [0.59, 2.15, 15.44], [6.894, 4.082, 11.83], [9.158, 7.754, 12.938], [6.975, 2.044, 17.347], [7.34, 9.613, 15.575], [9.816, 6.866, 19.258], [8.692, 6.215, 13.39], [6.749, 1.069, 15.793], [8.503, 8.955, 17.169], [5.221, 8.282, 17.567], [1.26, 5.458, 12.67], [9.61, 5.929, 16.429], [10.47, 3.687, 14.965], [9.666, 1.127, 15.797], [1.236, 7.874, 19.453], [5.928, 8.254, 14.907], [8.544, 9.011, 14.038], [4.686, 7.586, 16.02], [7.136, 10.401, 11.689], [3.4, 9.599, 19.03], [3.258, 7.076, 19.39]]}, "structure_after_r2SCAN": {"cell_angstrom": [10.5, 10.5, 30.0], "elements": "O O O O O O O O O O Si O O Si O Si O Si Si Si O O Si O Si Si O O O O O O O O O Si Si Si Si O O O O Si Si Si Si O O O O O O Si O Si Si Si O Si Si O O O Si O O O O O O O Hf O O Hf O O O Hf Hf O Hf O Hf Hf Hf Hf O Hf O O Hf O O O Hf Hf Hf O O O O O O O O O O O O Hf Hf O Hf Hf O O O Hf O O Hf O O O O O Hf O O O O O O Hf O O Hf O O O O Hf O Mo O O O O O Mo Mo O Mo Mo In O O O O O O O O O In O O Mo O O O", "tags": "00000010100110011001011100111000000101111111001101010010101110101011111111121122221111221121212211222221111222121122121111112121212212212211222211111111111111111111111111111", "positions_angstrom": [[5.554, 1.892, 6.024], [6.562, 4.452, 5.516], [10.26, 9.547, 7.462], [0.335, 1.472, 8.581], [4.855, 10.169, 7.389], [3.696, 0.195, 5.048], [7.774, 7.936, 11.58], [0.95, 10.071, 5.135], [0.409, 7.622, 13.978], [6.982, 8.707, 7.49], [5.445, 3.518, 6.319], [3.056, 7.21, 13.337], [4.349, 3.596, 10.879], [2.313, 3.588, 5.952], [0.058, 5.784, 7.727], [3.35, 7.087, 9.083], [1.857, 7.678, 8.648], [0.138, 5.9, 6.113], [1.889, 1.726, 8.184], [4.177, 7.211, 12.142], [4.656, 7.613, 8.294], [3.492, 7.309, 10.678], [1.594, 6.558, 13.754], [8.062, 3.888, 9.478], [2.177, 0.62, 5.508], [10.296, 10.442, 8.79], [3.777, 0.345, 14.116], [1.957, 9.807, 12.262], [8.468, 2.02, 11.264], [8.821, 9.131, 5.431], [3.919, 3.954, 5.861], [5.776, 3.847, 7.909], [0.394, 7.495, 5.763], [2.238, 0.575, 7.117], [6.264, 9.827, 5.248], [6.514, 8.94, 11.308], [7.304, 8.705, 5.876], [2.99, 2.713, 10.808], [1.227, 6.15, 8.784], [4.542, 5.536, 15.991], [8.846, 0.021, 9.547], [6.012, 5.458, 9.86], [2.8, 5.548, 8.764], [0.617, 4.735, 11.357], [7.601, 5.665, 5.959], [6.919, 4.729, 8.713], [8.557, 0.453, 11.108], [5.24, 8.45, 12.215], [7.612, 5.646, 7.581], [1.615, 3.555, 10.898], [9.173, 5.46, 5.512], [9.866, -0.045, 11.957], [2.057, 3.175, 7.5], [10.387, 9.056, 5.919], [0.86, 9.84, 9.865], [5.102, 0.3, 5.905], [5.517, 4.683, 11.223], [5.566, 8.991, 8.255], [9.608, 4.246, 11.633], [2.543, 0.571, 13.084], [8.256, 3.578, 11.07], [7.103, 7.134, 5.422], [4.952, 5.79, 12.247], [1.957, 2.213, 5.086], [0.594, 9.51, 11.414], [1.336, 4.87, 5.602], [5.938, 9.22, 9.806], [10.499, 8.014, 11.558], [1.29, 0.991, 14.088], [0.526, 5.8, 10.166], [2.879, 1.777, 9.478], [4.377, -0.049, 16.683], [2.834, 9.587, 17.537], [2.945, 3.445, 19.584], [6.685, 6.156, 19.394], [1.381, 6.411, 23.575], [8.39, 0.498, 21.445], [4.749, 1.031, 21.346], [8.38, 5.045, 25.051], [10.131, 3.746, 24.68], [4.883, 1.162, 23.578], [4.883, 5.042, 25.047], [1.326, 2.229, 19.196], [-0.028, 0.716, 19.239], [10.043, 9.894, 17.761], [8.284, 7.428, 19.014], [6.629, 8.994, 24.677], [6.633, 3.749, 24.678], [7.912, 2.898, 17.307], [3.086, -0.465, 20.96], [6.629, 7.522, 23.285], [1.416, 5.907, 21.359], [1.38, 1.16, 23.58], [1.408, 8.864, 20.911], [1.379, 7.851, 25.1], [8.378, -0.207, 25.055], [5.06, 7.563, 19.857], [10.272, -0.291, 20.992], [10.128, 8.996, 24.678], [3.132, 2.271, 23.294], [10.131, 2.272, 23.292], [8.378, 7.851, 25.097], [4.884, 2.602, 25.105], [0.816, 2.966, 17.344], [5.153, 2.254, 17.534], [5.131, 3.764, 20.68], [8.294, 3.788, 20.743], [4.877, -0.208, 25.05], [10.131, 7.522, 23.288], [3.13, 7.523, 23.288], [6.382, 1.188, 19.408], [8.38, 6.41, 23.573], [4.588, 2.186, 19.542], [2.801, 2.284, 15.738], [4.88, 6.41, 23.574], [3.132, 3.746, 24.68], [1.441, 0.92, 21.429], [1.381, 5.041, 25.048], [6.884, 8.715, 19.842], [6.778, 4.932, 20.995], [3.105, 8.04, 16.221], [1.372, 0.43, 17.043], [9.914, 4.934, 20.975], [1.05, 8.56, 17.957], [8.381, 2.603, 25.105], [8.324, 6.316, 21.508], [10.128, 4.993, 23.093], [8.168, 0.262, 18.015], [8.381, 1.159, 23.58], [0.464, 3.399, 20.407], [1.38, 2.6, 25.108], [3.123, -0.256, 23.094], [3.0, 0.845, 19.24], [3.131, 4.995, 23.094], [10.126, -0.256, 23.095], [3.292, 4.964, 20.903], [4.88, 7.85, 25.101], [6.628, -0.256, 23.094], [6.539, -0.171, 20.952], [4.939, 6.205, 21.472], [1.378, -0.209, 25.052], [6.632, 4.994, 23.09], [6.633, 2.273, 23.291], [3.129, 8.997, 24.678], [1.71, 5.677, 15.15], [0.724, 4.846, 16.483], [2.986, 1.744, 12.102], [4.862, 8.987, 21.32], [1.483, 5.487, 17.894], [5.359, 2.6, 14.76], [9.513, 8.909, 19.636], [4.361, 1.485, 15.537], [0.685, 1.712, 15.661], [6.873, 4.007, 11.814], [9.174, 7.727, 12.947], [7.001, 1.506, 17.502], [7.337, 9.174, 15.737], [9.884, 6.235, 19.399], [8.732, 6.181, 13.392], [6.707, 0.646, 15.87], [8.577, 8.348, 17.205], [5.442, 7.649, 17.734], [1.235, 5.43, 12.66], [9.685, 5.503, 16.529], [10.699, 3.298, 15.07], [9.732, 0.742, 15.926], [1.335, 7.18, 19.509], [5.904, 7.884, 14.998], [8.541, 8.931, 14.095], [4.713, 7.205, 16.168], [7.157, 10.385, 11.701], [3.56, 8.891, 19.236], [3.357, 6.365, 19.54]]}, "run_times": ["melt and quench of 2 cells with the learned potential PET-MAD, 64 runs (173 atoms): 3,303 to 6,552 s each on 4 vCPUs (AMD EPYC).", "r²SCAN relaxation, 128 runs (173 atoms): 122 to 1,024 s each on 16 vCPUs (AMD EPYC, Intel Xeon).", "HSE06 single point, 3 runs (173 atoms): 577 to 1,211 s each on 16 vCPUs (AMD EPYC, Intel Xeon)."]}